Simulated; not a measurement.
{"material": "amorphous Si₅₁Mg₄₉ oxide", "nominal_atomic_percent": {"Mg": 19.52, "O": 60.16, "Si": 20.32}, "how_its_cells_were_made": "The learned potential PET-MAD-S 1.6 cooled 6 melts of about 98 atoms (starting temperature 3600 to 3900 K) at 78 to 86 K/ps, with its pressure corrected to DFT's, to 45% of their starting temperature, and then to 300 K in a few ps. VASP, in r²SCAN+rVV10 without spin, then relaxed each glass's atoms and volume at 0 K. Springs kept the hot anions from pairing. So fast a quench leaves more disorder than a real glass has, and the composition may really crystallise or unmix.", "cells": 6, "density": {"method": "The volume that VASP's r²SCAN+rVV10 gave after the learned potential's quench.", "known_error": "It was 4% from the measured density (root mean square) in 45 oxide glasses and dense films.", "g_per_cm3": 2.77}, "thermal_conductivity": {"method": "Calculated by the harmonic theory of Allen and Feldman, in r²SCAN+rVV10 without spin, by our plane-wave PAW DFT code. That relaxed each cell's atoms again at its volume, to 0.003 eV/Å, and found its force constants by perturbation theory, at 500 eV and Γ. They were interpolated to 4×4×4 wavevectors, with the long-ranged forces of the Born charges. A mode's diffusivity sums its couplings to the others by the heat flux, and we gave that sum's delta function a Gaussian's standard deviation of 1.4 meV, which is four spacings of the lower half of the modes. The modes have Bose–Einstein statistics, and the structure is frozen at every temperature. Anharmonicity, the long free paths of sound waves, any electrons' heat and a film's interfaces are left out.", "known_error": "It usually reads low, and it failed its check on films. For about 55 bulk oxide glasses at room temperature, it gave a median 0.8 of the measured value, and 0.65 to 1.1 for eight in ten. About a quarter of those were measured as diffusivities, which we multiplied by our own heat capacities. For 19 oxide and nitride films the median was 0.8 too, but that range was 0.5 to 1.6, and it predicted the changes between one laboratory's films no better than assuming none. In–Zn and In–Ga–Zn oxides read 0.45 to 0.75, and no oxide of Hf or Zr could be checked. Other temperatures are nearly unchecked, and the cold values can be much lower still, as Si₃N₄'s was at 100 K.", "numerical_tests": "In tests on three to fourteen oxide cells each, other k-points, a higher cutoff or HSE06 moved the value at 300 K by under 2%. Twice the atoms moved Al₂O₃'s by 2%, and SiO₂'s by −1 ± 8%. VASP's force constants, with our own sum, agreed within 3% in two cells.", "at_300_k_w_per_m_k": 1.07, "its_standard_error_over_the_cells": 0.02, "by_cell_at_300_k_w_per_m_k": {"1": 1.07, "2": 1.06, "3": 1.08, "4": 1.14, "5": 1.11, "6": 0.978}, "thermal_diffusivity_at_300_k_mm2_per_s": 0.481, "by_temperature_w_per_m_k": {"100 K": 0.499, "150 K": 0.728, "200 K": 0.885, "250 K": 0.993, "300 K": 1.07, "400 K": 1.17, "500 K": 1.23, "600 K": 1.27}}, "minimum_thermal_conductivity": {"method": "Cahill and Pohl's formula, for comparison, with the speeds of sound from Voigt's averages of VASP's r²SCAN+rVV10 elastic constants. For those a learned potential proposed how the ions follow a strain.", "known_error": "For about 75 oxides and nitrides, the value at 300 K was a median 1.0 times the measured one, and 0.7 to 1.6 for eight in ten. Such cells' Young's moduli average about a fifth under the measured ones, so the speeds are probably a tenth low.", "longitudinal_and_transverse_speeds_km_per_s": [6.46, 3.66], "at_300_k_w_per_m_k": 1.2, "at_high_temperature_w_per_m_k": 1.5}, "thermodynamics": {"method": "Our harmonic sums over the same r²SCAN+rVV10 modes of our DFT code, at constant volume.", "known_error": "They weren't checked against measurements. They leave out anharmonicity, expansion, the glass transition and the configurational entropy.", "heat_capacity_j_per_g_k": {"100 K": 0.274, "150 K": 0.451, "200 K": 0.596, "250 K": 0.712, "300 K": 0.805, "400 K": 0.937, "500 K": 1.02, "600 K": 1.08}, "vibrational_entropy_at_300_k_j_per_k_and_mole_of_atoms": 14.8, "zero_point_energy_mev_per_atom": 91.8}, "vibrations": {"method": "Our sums over the same harmonic r²SCAN+rVV10 modes and Allen–Feldman diffusivities of our DFT code, with the cells pooled. A participation ratio is 1 where all atoms share a mode's energy equally.", "known_error": "They weren't checked against measurements. In four cells of various glasses, VASP's wavenumbers agreed within about 5 cm⁻¹ (root mean square). So small a cell describes the lowest band poorly, and overstates a localised mode's participation ratio.", "columns": ["per cent of the modes", "their mean diffusivity in mm²/s", "per cent of the conductivity at 300 K", "their mean participation ratio at Γ", "per cent of the infrared intensity at Γ, by the Born charges of every cell"], "by_wavenumber_per_cm": {"0 to 100": [4.0, 1.009, 12.9, 0.42, 0.4], "100 to 200": [13.2, 0.677, 27.4, 0.49, 2.0], "200 to 300": [15.2, 0.543, 23.5, 0.46, 4.9], "300 to 400": [14.3, 0.445, 16.3, 0.47, 8.6], "400 to 500": [13.3, 0.363, 10.7, 0.47, 11.3], "500 to 600": [10.6, 0.275, 5.5, 0.39, 10.8], "600 to 700": [5.2, 0.152, 1.2, 0.23, 3.9], "700 to 800": [3.7, 0.105, 0.5, 0.18, 3.9], "800 to 900": [3.3, 0.072, 0.2, 0.1, 9.1], "900 to 1000": [7.9, 0.156, 0.9, 0.17, 23.2], "1000 to 1100": [6.8, 0.211, 0.8, 0.17, 15.8], "1100 to 1200": [2.6, 0.228, 0.2, 0.08, 5.8], "1200 to 1300": [0.1, 0.073, 0.0, 0.02, 0.1]}}, "dielectric_response": {"method": "Perturbation theory in r²SCAN+rVV10 by our DFT code, on a shifted 2×2×2 mesh, with the ions' part from the harmonic modes at Γ. One soft mode can dominate that part in a cell, so these are medians over every cell.", "known_error": "These weren't themselves checked against measurements. In 356 oxide cells both constants were a median 2% above those of a method in VASP, whose static constant erred by about 25% against measured oxides. That one was 1.6 to 1.8 times too high for five of nine films with much La or Zr, and only 0.4 to 0.6 of the four highest measured constants, those of Nb₂O₅, SrTa₂O₆, LaLuO₃ and a bismuth borate.", "electronic_dielectric_constant": 2.54, "static_dielectric_constant": 7.01, "mean_born_charges_e": {"Mg": 2.03, "O": -1.69, "Si": 3.05}}, "run_times": ["r²SCAN+rVV10 relaxation, perturbation theory with a field and Allen–Feldman sums in our DFT code, 6 runs (98 to 100 atoms): 340 to 451 s each on 16 vCPUs (AMD EPYC)."]}